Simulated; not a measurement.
{"formula": "Sc4FeAg3", "space_group": "P4/mmm", "property": "magnetic moments under pressure", "method": {"name": "r²SCAN, from cells of slightly less and more volume with the shape and atoms relaxed, at 0 K", "program": "dft", "known_error": "In our tests of r²SCAN on three strongly magnetic metals, the net moment's fall with pressure was within 12% of the measured one in two of them, but three times too small in YFe₂, and in 29 crystals whose d ln m/d ln V was 1 or more, another meta-GGA found no magnetic order in half, and typically differed by a factor of two in the rest."}, "notes": ["The remaining notes are on the crystal's structure and ground state.", "r²SCAN puts the magnetic metals Cr, Fe and Co too low in energy beside many of their compounds, so one that has been made can seem unstable, most of all where that element is among its competing phases.", "r²SCAN can give a metal moments that are too large, or that the real one lacks, and can choose the wrong order."], "values": {"log_moment_slope_with_log_volume": 1.56, "hydrostatic_bulk_modulus_GPa": 82.6}, "structure": {"cell": {"a": 3.307, "c": 13.951}, "sites": [["Sc", "2g", 0, 0, 0.11], ["Sc", "2g", 0, 0, 0.3711], ["Fe", "1c", 0.5, 0.5, 0], ["Ag", "1d", 0.5, 0.5, 0.5], ["Ag", "2h", 0.5, 0.5, 0.2428]], "relaxed_in": "r²SCAN", "starting_structure": "a calculated one from the Alexandria database"}, "ground_state": {"method": "r²SCAN", "program": "dft", "energy_above_hull_meV_per_atom": 50, "magnetic_order": "ferromagnetic"}, "notes_on_the_results": {"notes": ["With 2% less and more volume (steps of 0.02 in ln V), and the shape and atoms relaxed, in the same magnetic order, the pressure changes by +1.72 and −1.58 GPa, which is a bulk modulus of 82.6 GPa. Each 1% of volume changes a by 0.34% and c by 0.31%.", "The integral of the spin density's size, which is 0.50 μB per atom, changes by −3.32% when squeezed and by +2.92% when stretched, so d ln m/d ln V is 1.56. The net moment changes by −0.069 and +0.069 μB per formula unit."]}, "run_times": {"this_property": ["r²SCAN relaxation in a fixed cell, 5 runs (8 atoms, 576 k-points, spin-polarised): from 19 s (1 step) to 27 s (3 steps) on 16 vCPUs (AMD EPYC), summing to 2.0 min."]}}